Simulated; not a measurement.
{"formula": "RhSbO4", "space_group": "Imma", "property": "refractive index and optical absorption", "method": {"name": "r²SCAN by independent particles, moved to HSE06's gap, without excitons, local fields, phonons or spin–orbit coupling", "program": "dft", "known_error": "In our tests on 54 crystals with direct gaps over 1.2 eV, it missed the refractive index measured below the gap by 3% on average, while Abbe numbers were about a quarter too high, and absorption near the edge was often only half the measured."}, "notes": ["If p, d or f levels of Sb form a band edge, spin–orbit coupling mixes them, which can brighten a weak or forbidden transition, though not one that parity forbids, and can shrink the spread between polarisations.", "If this gap lies between the filled and the empty d levels of Rh, excitations within that shell can absorb light far below it.", "The onsets share the error of HSE06's gap. In our tests on 13 compounds of Ru, Rh or Os without moments, to which it gave under 2.3 eV, HSE06's gap was always wider than the measured one, by 0.35 eV on average.", "Coordinates of k are in the reciprocal axes of the conventional cell.", "The remaining notes are on the crystal's structure and ground state.", "In our tests on compounds of Rh, Ir, Pd, Pt or Au with oxygen or a halogen, the gap in r²SCAN was typically 30 to 50% narrower than HSE06's, which may itself be too wide."], "caution": "The crystal's structure or ground state is in some doubt; see the notes after the results.", "structure": {"cell": {"a": 6.128, "b": 6.23, "c": 8.591}, "sites": [["Rh", "4c", 0.25, 0.25, 0.25], ["Sb", "4a", 0, 0, 0], ["O", "8h", 0, 0.0348, 0.23], ["O", "8i", 0.2193, 0.25, 0.0111]], "relaxed_in": "r²SCAN", "starting_structure": "a calculated one from the Alexandria database"}, "values": {"refractive_index_at_long_wavelengths": 2.14, "electronic_permittivity": 4.59, "refractive_index_at_589_nm": 2.22, "refractive_index_at_589_nm_by_polarisation": {"along a": 2.28, "along b": 2.15, "along c": 2.23}, "birefringence_at_long_wavelengths": 0.101, "birefringence_at_589_nm": 0.132, "abbe_number": 19, "onset_of_direct_absorption_at_1_per_μm_eV": 3.76, "onset_above_band_gap_eV": 0.44, "onset_of_direct_absorption_at_10_per_μm_eV": 3.88, "direct_absorption_at_589_nm_per_μm": 0, "efficiency_of_an_ideal_solar_cell_0.5_μm_thick_by_direct_absorption_percent": 0.4}, "ground_state": {"method": "r²SCAN", "program": "dft", "energy_above_hull_meV_per_atom": 146, "magnetic_order": "none"}, "notes_on_the_results": {"notes": ["Every transition is moved up by 1.52 eV, which makes the least direct gap 3.50 eV, as in HSE06. The band gap in HSE06 is 3.31 eV, and without phonons nothing is absorbed between the two.", "The transition across r²SCAN's least direct gap, at the zone-boundary point k = (0, 0, 1), is forbidden or nearly so: its Kane energy 2|p|²/m is under 0.01 eV. The first transition at that point whose mean Kane energy is 1 eV or more lies 1.00 eV higher.", "Some polarisation reaches 1 per μm at 3.70 eV, and at 3.82 eV all of them do, a spread of 0.12 eV. By axis, it is first reached at 3.70 eV along a, 3.82 eV along b and 3.78 eV along c.", "Up to 11 eV, the mean ε₂, smoothed by 0.1 eV, has peaks of 3.6 at 4.7 eV, 7.3 at 7.1 eV and 2.6 at 10.1 eV.", "The remaining notes are on the crystal's structure and ground state.", "The crystal lies 146 meV per atom above another structure of this formula, one from the Materials Project in space group I4_1md."]}, "run_times": {"this_property": ["HSE06 single point with band energies (12 atoms, 4×4×4 k-mesh, bands at 2 k-points): 23 s on 16 vCPUs (AMD EPYC).", "r²SCAN single point with independent-particle optics (12 atoms, 5×5×5 k-mesh, 102 bands, k·p interpolation between the k-points): 66 s on 4 vCPUs (Intel Xeon).", "r²SCAN single point with independent-particle optics (12 atoms, 5×5×5 k-mesh, 1 k-point for the optics, 28 empty bands): 20 s on 4 vCPUs (Intel Xeon).", "Together these used 12 vCPU-minutes."]}}